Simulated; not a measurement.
{"formula": "ZnCoF6", "space_group": "P-31c", "property": "refractive index and optical absorption", "method": {"name": "r²SCAN+U by independent particles, moved to HSE06's gap, without excitons, local fields, phonons or spin–orbit coupling", "program": "dft", "known_error": "We have no test on magnets, and in our tests on 54 other crystals with direct gaps over 1.2 eV, it missed the refractive index measured below the gap by 3% on average."}, "notes": ["In a magnet one shift for all transitions is crude, and those within an ion's own shell, which colour many such crystals, are missing.", "The onsets share the error of HSE06's gap. In our tests on 44 magnetic insulators of 3d metals, HSE06 missed the measured gap, mostly an edge of absorption, by 0.7 eV on average, and was usually too wide.", "The remaining notes are on the crystal's structure and ground state.", "In our tests on five chlorides and bromides, the gap in r²SCAN with a U was up to 1.5 eV too narrow. We have tested no fluoride, whose gap may be several eV too narrow.", "r²SCAN+U can choose the wrong magnetic order, or give one to a crystal that really has none."], "caution": "Some of these results are doubtful; see the notes after them.", "values": {"refractive_index_at_long_wavelengths": 1.85, "electronic_permittivity": 3.41, "refractive_index_at_589_nm": 1.93, "refractive_index_at_589_nm_by_polarisation": {"across c": 1.91, "along c": 1.95}, "birefringence_at_long_wavelengths": 0.03, "birefringence_at_589_nm": 0.039, "abbe_number": 14, "onset_of_direct_absorption_at_1_per_μm_eV": 3.82, "onset_above_band_gap_eV": 0.23, "onset_of_direct_absorption_at_10_per_μm_eV": 3.98, "direct_absorption_at_589_nm_per_μm": 0, "efficiency_of_an_ideal_solar_cell_0.5_μm_thick_by_direct_absorption_percent": 0.4}, "structure": {"cell": {"a": 4.791, "c": 8.86}, "sites": [["Zn", "2c", "1/3", "2/3", 0.25], ["Co", "2b", 0, 0, 0], ["F", "12i", 0.0108, 0.3113, 0.1162]], "relaxed_in": "r²SCAN+U (U = 2.3 eV on Co)", "starting_structure": "a calculated one from the Alexandria database"}, "ground_state": {"method": "r²SCAN+U", "program": "dft", "energy_above_hull_meV_per_atom": 9, "magnetic_order": "antiferromagnetic"}, "notes_on_the_results": {"notes": ["Every transition is moved up by 1.58 eV, which makes the least direct gap 3.59 eV, as in HSE06. That is also its band gap.", "The transition across r²SCAN+U's least direct gap is forbidden or nearly so: its Kane energy 2|p|²/m is under 0.01 eV. No transition at that point up to 3.0 eV higher has a mean Kane energy of 1 eV.", "Some polarisation reaches 1 per μm at 3.71 eV, and at 3.90 eV all of them do, a spread of 0.19 eV. By axis, it is first reached at 3.87 eV across c and 3.79 eV along c.", "Up to 11 eV, the mean ε₂, smoothed, has 6 peaks, of which the lowest in energy and the most prominent are 5.4 at 4.4 eV, 5.1 at 5.2 eV, 2.4 at 7.1 eV and 2.1 at 8.5 eV.", "The order of its spins splits polarisations that the given structure makes alike, so the spread of the onsets is unsure, and the birefringence may owe something to that order.", "The remaining notes are on the crystal's structure and ground state.", "The crystal lies 9 meV per atom above another structure of this formula, one from the Materials Project in space group R-3."]}, "run_times": {"this_property": ["HSE06 single point with band energies (32 atoms, 24 k-points, bands at 3 k-points, spin-polarised): 6.6 min on 16 vCPUs (AMD EPYC).", "r²SCAN+U single point with independent-particle optics, 2 runs (32 atoms, 160 k-points, spin-polarised): 98 s (1 k-point for the optics, 63 empty bands) and 29 min (103 empty bands) on 16 vCPUs (AMD EPYC).", "Together these used 9.9 vCPU-hours."]}}